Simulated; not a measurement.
{"formula": "Ni5SnTe2", "space_group": "I4/mmm", "property": "orbital make-up of the electronic states", "method": {"name": "r²SCAN+rVV10, with Löwdin's projections of the states", "program": "our DFT code", "known_error": "In our tests on 61 crystals, our DFT code and VASP agreed within 0.05 eV on a centre and 1 point on a share nine times in ten, but another choice of orbitals often changes a share by 10 to 60% of itself, and typically moves a centre by 0.1 eV, or by 0.3 for an early metal's d and 0.7 for a metal's p."}, "notes": ["Our DFT code projects the states on free atoms' orbitals, made orthogonal by Löwdin's method, and our own script averages over energy, so counts and shares are approximate.", "A shell's centre is the mean energy of the middle 80% of its filled states, over all its element's atoms, and its marks are the means around their 10% and 90% points. Its count includes its share of the bonds, so a formally empty shell has one too.", "Energies are from the Fermi level, and states are counted down to −12 eV, or −17 for Sn 5s, Sn 5p, Te 5s and Te 5p. A shell may have gaps between its marks, so its centre is a mean and needn't be a level. Weight in a distant band can pull a mark far out, and the centre too.", "Densities of states are of both spins, and are converged to about 5%, except beside narrow peaks and in dips. Those at the Fermi level are averaged over about 0.1 eV, so beside a steep edge they take in its tail.", "The rest of the states lies in shells that aren't named, such as most elements' outer s, or in no orbital, as between the atoms. Most metals' empty p shells aren't projected on, so their neighbours' counts and shares take in part of that weight.", "These states are calculated without spin–orbit coupling, which would split Sn 5p and Te 5p."], "caution": "The crystal's structure or ground state is in some doubt; see the notes after the results.", "structure": {"cell": {"a": 3.725, "c": 19.387}, "sites": [["Ni", "2a", 0, 0, 0], ["Ni", "8g", 0, 0.5, 0.0928], ["Sn", "2b", 0, 0, 0.5], ["Te", "4e", 0, 0, 0.1773]], "relaxed_in": "r²SCAN+rVV10", "starting_structure": "a calculated one from the Alexandria database"}, "values": {"filled_shells": {"Ni 3d": {"electrons_per_atom": 8.9, "centre_eV": -2.12, "lower_mark_eV": -3.9, "upper_mark_eV": -1.0}, "Sn 5s": {"electrons_per_atom": 1.4, "centre_eV": -8.98, "lower_mark_eV": -10.6, "upper_mark_eV": -3.6}, "Sn 5p": {"electrons_per_atom": 3.1, "centre_eV": -4.71, "lower_mark_eV": -7.0, "upper_mark_eV": -2.1}, "Te 5s": {"electrons_per_atom": 1.8, "centre_eV": -12.0, "lower_mark_eV": -13.0, "upper_mark_eV": -7.0}, "Te 5p": {"electrons_per_atom": 4.3, "centre_eV": -3.82, "lower_mark_eV": -5.9, "upper_mark_eV": -1.1}}, "states_at_the_fermi_level_per_eV_per_atom": 0.47, "mean_states_per_eV_per_atom_in_ranges_from_the_fermi_level": {"−1.5 to 0 eV": 1.31, "−0.3 to 0 eV": 0.41, "0 to 0.3 eV": 0.64, "0 to 1.5 eV": 0.53}, "shares_at_the_fermi_level_percent": {"Ni 3d": 67, "Te 5p": 22, "Sn 5p": 6, "the rest": 4}, "states_at_the_fermi_level_per_eV_per_atom_of_its_element": {"Ni 3d": 0.5, "Sn 5s": 0.007, "Sn 5p": 0.21, "Te 5s": 0.004, "Te 5p": 0.42}}, "ground_state": {"method": "r²SCAN+rVV10", "program": "our DFT code", "energy_above_hull_meV_per_atom": 0, "magnetic_order": "antiferromagnetic", "kind_of_order_is_decided_in_this_method": false}, "notes_on_the_results": {"notes": ["Within 1.5 eV of the Fermi level the density of states, per eV and atom and averaged over about 0.1 eV, is highest (3.27) at −1.40 eV. It stays above half of that from −1.93 to −1.07 eV, which reaches beyond those 1.5 eV. Within 1.5 eV of the Fermi level it is lowest (0.13) at the upper end of that range.", "The remaining notes are on the crystal's structure and ground state.", "The magnetic order is undecided, since the lowest states are too close to rank with confidence. Only some starts reach its moments, and DFT often gives such a metal moments that the real one lacks, so this one's may not be real."]}, "run_times": {"this_property": ["Our DFT code, r²SCAN+rVV10 single point with density of states (8 atoms, 10×10×10 k-mesh, 18×18×18 k-mesh for the density of states, spin-polarised): 1.9 min on 16 vCPUs (AMD EPYC)."]}}